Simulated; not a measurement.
{"formula": "Na2Tl2OsO6", "space_group": "C2/m", "property": "Mössbauer parameters", "of": {"nucleus": "189Os"}, "method": {"name": "r²SCAN", "program": "dft", "known_error": "These runs use's own PAW data, which differ from the ground state's."}, "notes": ["The parameters are for atoms at rest. Velocities are for the γ ray of 36.2 keV. The coupling is eQVzz, for the ground level's tabulated quadrupole moment Q of +860 mb (Stone, IAEA, INDC(NDS)-0833, 2021).", "The isomer shift is against a source of ¹⁸⁹Ir, from the density at the nucleus by a straight line that is fitted to the measured shifts of 5 sites. So few sites, none of them in an alloy, make the known error itself unsure, and three of them are complex ions, which we calculated in salts of our own choice. We haven't compared this nucleus's calculated couplings with measured ones.", "Spin–orbit coupling is left out, which can move the gradients at and beside Tl and Os. In our tests it moved some heavy elements' by next to nothing, and Bi's in Bi₂Se₃ by over half.", "Where the asymmetry is near 1, the signs and Vzz's axis say little.", "The remaining notes are on the crystal's structure and ground state.", "The ground state's two gaps alone don't show whether spin–orbit coupling has inverted the bands."], "caution": "The crystal's structure or ground state is in some doubt; see the notes after the results.", "values": {"sites": {"Os": {"isomer_shift_mm_per_s": -2.34, "quadrupole_coupling_mm_per_s": 6.16, "Vzz_1e21_V_per_m2": 8.65, "asymmetry": 0.84, "Vzz_axis": "towards a neighbouring O"}}}, "structure": {"cell": {"a": 5.852, "b": 9.766, "c": 6.213, "beta": 105.82}, "sites": [["Na", "4g", 0, 0.3412, 0], ["Tl", "4h", 0, 0.1732, 0.5], ["Os", "2a", 0, 0, 0], ["O", "4i", 0.1972, 0, 0.801], ["O", "8j", 0.1862, 0.1349, 0.1714]], "relaxed_in": "r²SCAN", "starting_structure": "a calculated one from the Alexandria database"}, "ground_state": {"method": "r²SCAN", "program": "dft", "energy_above_hull_meV_per_atom": 35, "magnetic_order": "none"}, "notes_on_the_results": {"notes": ["By Löwdin's projections in the DFT code, Os's d orbitals hold 5.45 electrons, and dxy + dx²−y² − (dxz + dyz)/2 − dz² is −0.12, with z along the axis of Vzz. These counts move charge from anions to cations, so they compare only between sites with like neighbours, and to about 0.03 electron. A positive imbalance makes Vzz more positive, but uneven p orbitals, which aren't counted, often outweigh it.", "The remaining notes are on the crystal's structure and ground state.", "In r²SCAN, a gap as narrow as this crystal's is often half the real one, or less."]}, "run_times": {"this_property": ["r²SCAN single point with electric field gradients (11 atoms, 245 k-points): 50 s on 4 vCPUs (Intel Xeon).", "r²SCAN single point (11 atoms, 245 k-points): 28 s on 4 vCPUs (Intel Xeon).", "Together these used 5.2 vCPU-minutes."]}}